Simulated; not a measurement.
{"formula": "Ag5Br4F2", "space_group": "C2/m", "property": "orbital make-up of the electronic states", "method": {"name": "r²SCAN+rVV10, with Löwdin's projections of the states", "program": "our DFT code", "known_error": "In our tests on 61 crystals, our DFT code and VASP agreed within 0.05 eV on a centre and 1 point on a share nine times in ten, but another choice of orbitals often changes a share by 10 to 60% of itself, and typically moves a centre by 0.1 eV, or by 0.3 for an early metal's d and 0.7 for a metal's p."}, "notes": ["Our DFT code projects the states on free atoms' orbitals, made orthogonal by Löwdin's method, and our own script averages over energy, so counts and shares are approximate.", "A shell's centre is the mean energy of the middle 80% of its filled states, over all its element's atoms, and its marks are the means around their 10% and 90% points. Its count includes its share of the bonds, so a formally empty shell has one too.", "What a shell has below the lowest energy that is counted, as in the 2s bands of N, O and F, is left out, so its count can be short.", "Energies are from the Fermi level, and states are counted down to −12 eV. A shell may have gaps between its marks, so its centre is a mean and needn't be a level. Weight in a distant band can pull a mark far out, and the centre too.", "Densities of states are of both spins, and are converged to about 5%, except beside narrow peaks and in dips. Those at the Fermi level are averaged over about 0.1 eV, so beside a steep edge they take in its tail.", "The rest of the states lies in shells that aren't named, such as most elements' outer s, or in no orbital, as between the atoms. Most metals' empty p shells aren't projected on, so their neighbours' counts and shares take in part of that weight.", "These states are calculated without spin–orbit coupling, which would split Br 4p."], "caution": "The crystal's structure or ground state is in some doubt; see the notes after the results.", "structure": {"cell": {"a": 11.359, "b": 6.729, "c": 6.57, "beta": 93.8}, "sites": [["Ag", "2a", 0, 0, 0], ["Ag", "8j", 0.125, 0.2707, 0.5402], ["Br", "4i", 0.2088, 0, 0.2365], ["Br", "4i", 0.5579, 0, 0.2283], ["F", "4i", 0.1005, 0, 0.7314]], "relaxed_in": "r²SCAN+rVV10", "starting_structure": "a calculated one from the Alexandria database"}, "values": {"filled_shells": {"Ag 4d": {"electrons_per_atom": 9.8, "centre_eV": -2.77, "lower_mark_eV": -4.4, "upper_mark_eV": -1.2}, "Br 4p": {"electrons_per_atom": 5.4, "centre_eV": -2.62, "lower_mark_eV": -4.6, "upper_mark_eV": -0.6}, "F 2p": {"electrons_per_atom": 5.7, "centre_eV": -4.15, "lower_mark_eV": -5.5, "upper_mark_eV": -1.6}}, "states_at_the_fermi_level_per_eV_per_atom": 0.46, "mean_states_per_eV_per_atom_in_ranges_from_the_fermi_level": {"−1.5 to 0 eV": 0.86, "−0.3 to 0 eV": 0.46, "0 to 0.3 eV": 0.3, "0 to 1.5 eV": 0.06}, "shares_at_the_fermi_level_percent": {"Br 4p": 47, "Ag 4d": 41, "F 2p": 9, "the rest": 3}, "states_at_the_fermi_level_per_eV_per_atom_of_its_element": {"Ag 4d": 0.42, "Br 4p": 0.6, "F 2p": 0.23}}, "ground_state": {"method": "r²SCAN+rVV10", "program": "our DFT code", "energy_above_hull_meV_per_atom": 74, "magnetic_order": "none"}, "notes_on_the_results": {"notes": ["Within 1.5 eV of the Fermi level the density of states, per eV and atom and averaged over about 0.1 eV, is highest (1.50) at the lower end of that range. Unaveraged, it is under 0.002, as in a gap or a very light band, from about +0.27 to +1.62 eV.", "The remaining notes are on the crystal's structure and ground state.", "The crystal's relaxation moved far from the starting structure.", "By the formula's charges, there are holes on its Ag or its anions, which r²SCAN+rVV10 may spread too far. So the real crystal may have moments or a gap, as most other salts with such holes do in our calculations."]}, "run_times": {"this_property": ["Our DFT code, r²SCAN+rVV10 single point with density of states (11 atoms, 6×6×6 k-mesh, 1,440-point k-mesh for the density of states): 60 s on 16 vCPUs (Intel Xeon)."]}}